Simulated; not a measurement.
{"what": "Modifying a surface, as before an etch: added HCl, on bare bixbyite Y₂O₃(111)", "coverage": "12 HCl molecules in the cell, which is 6.2 per nm², or 12 for each (1×1) cell of the unreconstructed face", "series": "The coverage changes, through 1, 3, 6, 9, 12 and 18 in the cell.", "method": "Plane-wave PAW DFT in our DFT code, with a smooth cutoff centred on 570 eV, a Γ-centred 2×2 mesh, a dipole correction, and Gaussian smearing of 0.02 eV, extrapolated to zero. Slabs and gases were relaxed in r²SCAN+rVV10. RPBE, rev-vdW-DF2 and HSE06 are single points on the r²SCAN+rVV10 structures and lattice, and of those only rev-vdW-DF2 has dispersion. The cell keeps the untreated lattice, so a modified layer can be strained. Energies have no zero-point, thermal or spin–orbit terms, and none is a barrier. Each slab's energy had a search for lower electronic states, spin-polarised ones included (a lighter one in HSE06). Each gas is the lowest of a few shapes, in each functional's own lowest spin, which needn't be the measured ground state.", "starting_surface": "Y₄₈O₇₂, over 194.0 Å². The slab was cut from the bulk crystal, with 3 trilayers, of which the lowest is held. Its back is bare and relaxed.", "search": "Basin hopping with short anneals, on the learned potentials PET-MAD-XS and PET-MAD-S (1.6), which have no spin, tried 15,273 structures, with the added atoms on the surface, in its bonds and beneath it. From the lowest, 400 more were tried on another learned potential. The lowest structures at a neighbouring coverage (after a further search) and with other added elements were also tried here, first on a learned potential. The structure shown was missed by this coverage's own search, and made from the lowest with another element in the added one's place. The surface's own atoms could move, but none was added or lost. A structure didn't count if a molecule had come off (but for a hydride that hydrogen bonds hold), if two like added atoms had bonded, if one lay among the held atoms, or if it stood over 6 Å above the starting top. DFT calculated 22 of them and relaxed 19, with PET-MAD-S choosing the optimiser's steps. The lowest in this cell needn't be the real surface's form, nor one that it can reach.", "known_errors": "This surface's values haven't been checked against measurements. On elemental metals, r²SCAN+rVV10 overbound 14 measured adatoms by a mean 12% of their bonds (0.41 eV), and RPBE erred by 5%. Against nine measured enthalpies of reactions among main-group gases, the bare electronic energies were off by a mean 2% (0.16 eV) in r²SCAN+rVV10, 8% in RPBE, 5% in rev-vdW-DF2 and 2% in HSE06. Against four of tungsten's fluorides, which also lack spin–orbit coupling, r²SCAN+rVV10 overbound by a mean 7% (0.9 eV). Removal energies haven't been checked against measurements, and aren't etch rates. They can jump by several eV between coverages, with how well the hole heals. Of about 1,600 whose remaining atoms another calculation also reached, a fifth were over 10% lower with the rest in its lowest known form. RPBE's removal energies can be far below the others'. In one test each on Si, TiN and HfO₂, relaxing the slabs in RPBE at its own volume raised them by 1, 5 and 19% (up to 0.65 eV), which closed under a fifth of that difference. A second search, twice as hard and from another seed, ended over 0.05 eV a cell above or below the first in 3 of 78 plain overlayers, and in 33 of 76 rebuilt layers. Those 33 differed by a median 3% of the mean reaction energy (0.04 eV), and four by over 10%. On the same structures and one k-point, VASP differed from our DFT code by a mean 0.7% in both 173 reaction energies (0.01 eV) and 100 removal energies (0.03 eV). Lower structures can still have been missed. A rebuilt layer's shift of levels depends on the structure that its search ended in, which all the methods share. In 76 such layers a second search moved it by a mean 22% (0.24 eV) in r²SCAN+rVV10, and by up to 2 eV, with a change of sign. It moved 78 plain overlayers' shifts by a mean 4%, and seven of those by 0.05 to 0.5 eV.", "lowest_structure_in_r²SCAN+rVV10": "Back bonds broken in the cell: 12. Added atoms that lie beneath a neighbour, other than H on N, O or a halogen: 2. Atoms other than H, N, O, S and halogens that lie over 1.2 Å from the starting places that they best match: 1 Y (up to 3.0 Å; 1 lifted by over 1.5 Å, and at most 2.7). Still whole: 0 of the 12 HCl. New bonds among the surface's own atoms: 9 Y–O. Formed, and still on the surface: 2 H₂O (2 bonded to an atom of the surface).", "reaction_energies_eV (negative is downhill)": [{"reaction": "HCl(g) → HCl(surface, split or whole)", "mean_from_the_starting_surface": {"r²SCAN+rVV10": -2.22, "RPBE": -1.44, "rev-vdW-DF2": -1.97, "HSE06": -1.93}, "methods_on_its_sign": "they agree", "mean_from_9_to_12_in_the_cell": {"r²SCAN+rVV10": -0.94, "RPBE": -0.5, "rev-vdW-DF2": -0.8, "HSE06": -0.75}}], "taking_off_an_atom": {"about": "The energy to take one atom of the surface into the gas, alone or with ligands from within 5 Å. PET-MAD-S ranked up to 12 unlike atoms that have enough within that reach, mostly with only their own and the nearest others, and DFT relaxed what the easiest of those left behind. That had no further search, so each value is an upper bound on its reaction's energy in this cell. A lone atom was taken from a modified site. Bonds and moves are net changes, since a like atom can drop into the hole. Only these products were tried.", "from_this_surface": [{"leaves_as": "YCl₃(g)", "its_unpaired_electrons_in_r²SCAN+rVV10": 0, "energy_eV": {"r²SCAN+rVV10": 4.07, "RPBE": 2.23, "rev-vdW-DF2": 3.67, "HSE06": 3.04}, "methods_on_the_sign": "they agree", "bonds_cut": {"Y–O": 3, "Y–Cl": 4}, "net_bonds_gained_by_the_rest": {"Y–O": 1}, "its_ligands": "It had 3 of its 3 ligands already.", "atoms_tried": 12, "largest_move_of_the_rest_Å": 4.74}, {"leaves_as": "H₂O(g)", "its_unpaired_electrons_in_r²SCAN+rVV10": 0, "energy_eV": {"r²SCAN+rVV10": 0.77, "RPBE": 0.22, "rev-vdW-DF2": 0.65, "HSE06": 0.5}, "methods_on_the_sign": "they agree", "bonds_cut": {"Y–O": 1}, "its_ligands": "It had 2 of its 2 ligands already.", "atoms_tried": 7, "largest_move_of_the_rest_Å": 1.04}]}, "the_modified_layer": {"about": "All in r²SCAN+rVV10, as means over each group. For the surface's own atoms, two numbers are the values before and after the modification. Bonds are judged by distance. A back bond joins two of the starting surface's atoms, other than H and terminal groups, and counts as broken once it's 25% longer or another atom has gone into it. ICOHP (more negative for a stronger covalent bond, and not a bond energy) and the bond order ICOBI come from our DFT code's own, still provisional projection, and compare only between bonds of the same elements. Bader's charges are left out where their basins are in doubt. Löwdin's depend on the projection, and show only trends. An H on an anion can lie near enough to Y to count as bonded to it, here and in the removals, which is only a contact.", "added_atoms": [{"atoms": "8 Cl, bonded to 3 Y", "height_over_those_Å": 1.81, "Bader_charge_e": -0.78, "Löwdin_charge_e": -0.36, "Cl–Y": {"length_Å": 2.847, "range_Å": [2.71, 3.03], "ICOHP_eV": -2.26, "ICOBI": 0.32}}, {"atoms": "2 Cl, bonded to 3 Y, with at least one of those over 0.6 Å above it", "height_over_those_Å": 0.79, "Bader_charge_e": -0.8, "Löwdin_charge_e": -0.42, "Cl–Y": {"length_Å": 2.955, "range_Å": [2.81, 3.11], "ICOHP_eV": -1.94, "ICOBI": 0.28}}, {"atoms": "1 Cl, bonded to 1 Y", "height_over_those_Å": 2.12, "Bader_charge_e": -0.76, "Löwdin_charge_e": -0.49, "Cl–Y": {"length_Å": 2.629, "ICOHP_eV": -3.64, "ICOBI": 0.61}}, {"atoms": "1 Cl, bonded to 2 Y", "height_over_those_Å": 1.72, "Bader_charge_e": -0.77, "Löwdin_charge_e": -0.44, "Cl–Y": {"length_Å": 2.842, "range_Å": [2.71, 2.97], "ICOHP_eV": -2.33, "ICOBI": 0.37}}, {"atoms": "12 H, bonded to 1 O", "height_over_those_Å": 0.66, "Bader_charge_e": 0.6, "Löwdin_charge_e": 0.4, "H–O": {"length_Å": 0.968, "ICOHP_eV": -9.2, "ICOBI": 0.77}}], "lowest_and_highest_added_atom_over_the_starting_top_Å": [-1.64, 4.0], "mean_distance_to_the_nearest_like_added_atom_Å": {"H": 2.46, "Cl": 3.71}, "the_surface's_atoms": [{"atoms": "8 O, bonded to 1 H of the added atoms", "rise_Å": 0.24, "Bader_charge_e": [-1.45, -1.37], "change_of_Löwdin_charge_e": 0.01, "back_bonds_an_atom": {"before": 3.4, "kept": 3.0, "broken": 0.4}, "kept_back_bonds": {"to": "Y", "length_Å": [2.237, 2.376], "ICOHP_eV": [-4.06, -2.82], "ICOBI": [0.55, 0.343]}}, {"atoms": "2 lifted O, bonded to 2 H of the added atoms", "rise_Å": 3.24, "Bader_charge_e": [-1.46, -1.23], "change_of_Löwdin_charge_e": 0.1, "back_bonds_an_atom": {"before": 3.0, "kept": 0.5, "broken": 2.5, "new": {"Y": 0.5}}, "kept_back_bonds": {"to": "Y", "length_Å": [2.227, 2.39], "ICOHP_eV": [-4.15, -2.78], "ICOBI": [0.564, 0.325]}}, {"atoms": "5 Y, bonded to 1 Cl of the added atoms", "rise_Å": -0.07, "Bader_charge_e": [2.2, 2.24], "change_of_Löwdin_charge_e": 0.02, "back_bonds_an_atom": {"before": 5.8, "kept": 5.4, "broken": 0.4, "new": {"O": 0.4}}, "kept_back_bonds": {"to": "O", "length_Å": [2.296, 2.331], "ICOHP_eV": [-3.53, -3.21], "ICOBI": [0.474, 0.418]}}, {"atoms": "6 Y, bonded to 2 Cl of the added atoms", "rise_Å": 0.05, "Bader_charge_e": [2.18, 2.21], "change_of_Löwdin_charge_e": -0.05, "back_bonds_an_atom": {"before": 5.0, "kept": 4.5, "broken": 0.5, "new": {"O": 0.3}}, "kept_back_bonds": {"to": "O", "length_Å": [2.235, 2.284], "ICOHP_eV": [-4.0, -3.49], "ICOBI": [0.552, 0.459]}}, {"atoms": "4 Y, bonded to 3 Cl of the added atoms", "rise_Å": -0.01, "Bader_charge_e": [2.19, 2.19], "change_of_Löwdin_charge_e": -0.1, "back_bonds_an_atom": {"before": 5.0, "kept": 4.0, "broken": 1.0}, "kept_back_bonds": {"to": "O", "length_Å": [2.253, 2.236], "ICOHP_eV": [-3.87, -3.83], "ICOBI": [0.538, 0.517]}}, {"atoms": "1 lifted Y, bonded to 4 Cl of the added atoms", "rise_Å": 2.68, "Bader_charge_e": [2.18, 2.23], "change_of_Löwdin_charge_e": -0.04, "back_bonds_an_atom": {"before": 5.0, "kept": 2.0, "broken": 3.0, "new": {"O": 1.0}}, "kept_back_bonds": {"to": "O", "length_Å": [2.205, 2.262], "ICOHP_eV": [-4.36, -3.91], "ICOBI": [0.604, 0.518]}}], "broken_back_bonds_in_the_cell": 12}, "levels_eV": {"about": "The edges are the highest filled and lowest empty levels on the mesh, from the vacuum over the top face. The whole slab's are often states of its untreated back, so the upper half's take only levels with a third or more of their weight above about the starting slab's middle, and can jump by 1 eV or more as a level crosses that share. They are a thin slab's, which may be surface states, and aren't the bulk's ionisation energy or electron affinity.", "edges": {"r²SCAN+rVV10": {"before": {"whole_slab": [-5.7, -2.19], "upper_half": [-5.7, -2.19]}, "after": {"whole_slab": [-6.46, -2.99], "upper_half": [-6.88, -2.31]}}, "HSE06": {"before": {"whole_slab": [-6.37, -1.99], "upper_half": [-6.37, -1.99]}, "after": {"whole_slab": [-7.15, -2.81], "upper_half": [-7.58, -2.01]}}}, "rise_of_the_vacuum_level_over_the_held_atoms'_potential": {"r²SCAN+rVV10": 0.8, "RPBE": 0.86, "rev-vdW-DF2": 0.71, "HSE06": 0.82}}, "other_structures": {"others_that_r²SCAN+rVV10_relaxed_to_within_0.01_to_0.2_eV_a_cell": 0, "some_with_other_sites_or_bonds (which needn't be the next lowest)": [{"r²SCAN+rVV10_energy_above_this_one_eV_a_cell": 0.39, "added_atoms": "11 H bonded to 1 O; 10 Cl bonded to 3 Y; 1 Cl bonded to 1 H; 1 Cl bonded to 1 Y; 1 H bonded to 1 Cl. Broken bonds of the surface's own: 10. New ones: 8."}, {"r²SCAN+rVV10_energy_above_this_one_eV_a_cell": 2.77, "added_atoms": "12 H bonded to 1 O; 5 Cl bonded to 3 Y; 4 Cl bonded to 1 Y; 3 Cl bonded to 2 Y. Broken bonds of the surface's own: 0."}]}, "structure": {"about": "Relaxed in r²SCAN+rVV10, in Cartesian Å, and without its 49 deepest atoms.", "cell": [[14.966, 0.0, 0.0], [-7.483, 12.961, 0.0], [0.0, 0.0, 28.0]], "added": ["H 9.41 9.28 14.04", "Cl -3.71 10.93 13.94", "H 3.63 0.02 13.14", "H 8.36 8.61 13.07", "H 2.27 0.73 12.86", "Cl 7.57 12.62 12.31", "H -0.22 2.15 11.17", "H 3.68 1.74 11.10", "H 5.80 11.72 11.07", "H -1.72 5.23 11.05", "H 3.77 8.84 11.03", "Cl 1.77 5.36 10.91", "Cl 5.49 5.43 10.88", "Cl 9.47 5.47 10.87", "Cl 11.53 2.13 10.87", "Cl 7.51 2.06 10.87", "Cl 2.01 11.78 10.86", "Cl -3.82 8.80 10.85", "Cl 0.02 8.60 10.77", "Cl -2.11 11.88 10.73", "Cl 7.63 9.11 10.60", "H 9.57 8.33 9.04", "H -4.56 10.68 8.94", "H 8.25 10.74 8.39"], "others": ["O 8.74 9.44 13.35", "O 3.06 0.37 12.42", "Y -5.27 11.01 11.82", "O -0.02 2.18 10.22", "O 3.62 2.08 10.19", "O 5.66 11.80 10.12", "O -1.74 5.28 10.09", "O 3.77 8.78 10.07", "O -5.51 11.94 9.91", "Y 0.10 0.04 9.37", "Y 1.88 3.21 9.24", "Y 3.87 12.95 9.21", "Y 7.48 6.46 9.10", "Y 5.54 3.20 9.09", "Y 9.36 3.20 9.08", "Y -3.60 6.29 9.02", "Y 3.78 6.58 9.00", "Y 7.46 0.01 9.00", "Y -1.83 9.75 8.98", "Y 1.94 9.67 8.95", "Y -0.05 6.42 8.95", "Y 5.54 9.76 8.83", "Y -1.77 3.23 8.83", "Y 3.66 0.11 8.82", "O 7.47 4.31 8.67", "O 5.72 7.58 8.57", "O 0.08 10.81 8.54", "O 11.22 4.18 8.54", "O 5.62 1.10 8.53", "O -1.92 7.64 8.52", "O 1.82 7.45 8.50", "O 9.47 7.57 8.44", "O 9.48 0.96 8.42", "O 3.59 4.34 8.40", "O -3.83 10.67 8.29", "O 0.22 4.25 8.27", "O 3.70 11.02 8.25", "O 13.12 0.99 8.16", "O 1.74 1.22 8.11", "O 7.43 11.07 8.00", "O 7.53 6.40 6.93", "O 5.66 3.28 6.91", "O 9.27 3.27 6.90", "O 11.33 6.26 6.77", "O 3.88 6.69 6.76", "O 7.29 0.01 6.75", "O -1.75 9.88 6.70", "O 1.92 9.52 6.68", "O -0.21 6.52 6.66", "O -3.53 12.91 6.62", "O 5.45 9.55 6.61", "O -1.92 3.47 6.61", "Y -2.09 7.72 6.19", "Y 0.23 10.91 6.19", "Y 1.84 7.29 6.19", "Y 7.48 4.31 6.16", "Y 3.96 4.49 6.13", "Y 9.11 1.18 6.12", "Y 9.40 7.28 6.10", "Y 0.02 4.37 5.99", "Y 3.68 10.77 5.98", "Y -3.72 10.77 5.98", "Y 5.61 1.31 5.93", "Y 5.84 7.44 5.93", "Y 11.02 4.18 5.93", "Y 13.13 1.39 5.84", "Y 2.11 0.91 5.81", "Y 7.16 10.66 5.72", "O -5.82 11.65 5.46", "O 0.28 2.09 5.45", "O 5.50 12.16 5.45"]}, "beyond_DFT": {"method": "The RPA is exact exchange and the random-phase approximation's correlation on PBEsol's orbitals, in our DFT code, as single points without spin on the r²SCAN+rVV10 structures, and rSE adds renormalised single excitations. The slabs have one shifted k-point, or 2×2 where that needed a large correction, and 10 Å or more of vacuum, and the response a cutoff of 200 eV, with our DFT code's own corrections for the mesh and that cutoff. A 2×2 mesh moved three such energies by at most 2%, and six with large corrections by 1 to 22% (about 0.02 eV at most). 400 eV moved three on Si(100) by about 1%. These values haven't been checked against measurements.", "k_mesh": "1×1", "reaction": "HCl(g) → HCl(surface, split or whole)", "mean_from_the_starting_surface_eV": {"RPA": -2.02, "RPA+rSE": -2.05}, "doubts": ["rSE may overbind on a metal with an empty d shell: against 13 measured adsorptions on TiO₂ it did so by a mean 29% (0.23 eV), where the plain RPA erred by 8%."]}, "run_times": ["r²SCAN+rVV10 relaxation of the starting surface in our DFT code, with other functionals' single points (120 atoms): 1,367 s on 16 vCPUs (Intel Xeon).", "r²SCAN+rVV10 relaxations of a gas in our DFT code, with other functionals' single points, 3 runs (2 to 4 atoms): 227 to 800 s each on 8 vCPUs (AMD EPYC).", "relaxations with the treatment undone, on the learned potential PET-MAD-S (1.6): 32 s on 16 vCPUs (AMD EPYC 9755).", "HSE06 single points in our DFT code, from r²SCAN+rVV10's states (120 atoms): 60 s on one H200.", "basin hopping on the learned potentials PET-MAD-XS and PET-MAD-S (1.6), 5 runs (144 atoms): 2,874 to 8,424 s each on 16 vCPUs (AMD EPYC, Intel Xeon).", "random changes to structures, with no calculation, 2 runs: 6 to 8 s each on 4 vCPUs (AMD EPYC).", "relaxations with a learned potential, and not DFT, 8 runs (144 atoms): 2 to 36 s each on one shared H100.", "r²SCAN+rVV10 relaxations of a coverage's candidates in our DFT code, with other functionals' single points, 3 runs (144 atoms): 1,852 to 7,795 s each on 16 vCPUs (AMD EPYC 9755, Intel Xeon).", "r²SCAN+rVV10 relaxations of the surfaces that products leave behind, in our DFT code, with other functionals' single points (141 atoms): 2,972 s on 16 vCPUs (Intel Xeon 6975P-C).", "HSE06 single points in our DFT code, from r²SCAN+rVV10's states (144 atoms): 199 s on one H100.", "the RPA on PBEsol's orbitals, in our DFT code, 3 runs (2 to 144 atoms): 12 to 172 s each on one H100."]}